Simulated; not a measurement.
{"formula": "InGa7N8", "space_group": "Cm", "property": "point defect", "of": {"defect": "interstitial N"}, "method": {"name": "HSE06 supercell at one k-point, with the atoms held where r²SCAN left them after a search in PBEsol, and corrected for its size", "program": "VASP 6.6.1, with our DFT code for the band gap and the permittivities, and pydefect 0.10.1 for the correction", "known_error": "This sort of defect wasn't checked systematically, but donors' levels deeper than 0.1 eV were 0.3 eV from measured ones on average, and anion vacancies' 0.5 eV."}, "notes": ["Charges from +3 to −3 were calculated, in a supercell of 64 atoms whose images lie 10.0 Å apart. There, at one mean-value k-point, away from Γ, VASP relaxed 24 defect structures with PBEsol, and then, with r²SCAN, the best at each charge that the defect held. A relaxation stops, often at its first step in the second functional, once it is predicted to gain under 4 meV more in the first or 8 meV in the second, and that gain is counted. One that runs out of steps may have up to 50 meV left. The size correction (after Kumagai and Oba) uses a static permittivity of 10.0 to 11.0 by axis.", "VASP then ran HSE06 on six of the defect's structures and on the perfect cell, with the atoms held. Those are the states that were stable in r²SCAN or might become so, and the hybrid hasn't tested any other charge. The valence-band top is the perfect cell's highest level, moved by r²SCAN's step from its k-point to the true top, and the gap of 2.7 eV is HSE06's by our DFT code.", "Each charge's spin was chosen in PBEsol, at a k-point that splits degenerate levels, so a higher one may be the true one. Only its likeliest places were calculated, so a lower one may have been missed. Only the nearest neighbours are listed, so longer bonds may be left out.", "The remaining notes are on the crystal's structure and ground state.", "The gap in r²SCAN is typically 20 to 30% too narrow, by our tests."], "caution": "Some of these results are doubtful; see the notes after them.", "values": {"host_band_gap_eV": 2.69, "stable_charges": null, "transition_levels": [{"charges": "+3/+2", "above_valence_band_eV": null, "below_conduction_band_eV": null}, {"charges": "+2/0", "above_valence_band_eV": null, "below_conduction_band_eV": null}, {"charges": "0/-1", "above_valence_band_eV": null, "below_conduction_band_eV": null}]}, "structure": {"cell": {"a": 10.509, "b": 6.455, "c": 7.669, "beta": 133.15}, "sites": [["In", "2a", 0, 0, 0], ["Ga", "2a", 0.0865, 0, 0.6668], ["Ga", "2a", 0.501, 0, 0.0054], ["Ga", "2a", 0.578, 0, 0.6665], ["Ga", "4b", 0.2498, 0.2524, 0.5026], ["Ga", "4b", 0.3363, 0.2496, 0.1729], ["N", "2a", 0.2018, 0, 0.0009], ["N", "2a", 0.2747, 0, 0.6686], ["N", "2a", 0.69, 0, 0.0039], ["N", "2a", 0.7544, 0, 0.6489], ["N", "4b", 0.0246, 0.2636, 0.1807], ["N", "4b", 0.4376, 0.2522, 0.5038]], "relaxed_in": "r²SCAN", "starting_structure": "an ordered model of a disordered alloy, made by putting other elements into a structure from the Materials Project or the Crystallography Open Database and relaxing it with the learned potential PET-OMat"}, "ground_state": {"method": "r²SCAN", "program": "our DFT code", "energy_above_hull_meV_per_atom": 30, "magnetic_order": "none"}, "notes_on_the_results": {"notes": ["The study in r²SCAN has these doubts. A separate search, for the crystal's doping limits, found this defect lower, with a formation energy at the valence-band top of 2.13 eV at a charge of +1. So which charges are stable isn't settled, nor is any level or energy that this undercuts. The hybrid ran only on its structures, so a level beside a charge of +2, +1 and 0 isn't settled here either.", "As the Fermi level rises through the gap, the defect's charge seems to go from +3 to +2, then 0, then −1. (+3/+2) isn't settled, and came out 0.12 eV above the valence-band top and 2.57 eV below the conduction-band bottom. (+2/0) isn't settled, and came out 1.04 eV above the valence-band top and 1.65 eV below the conduction-band bottom. It takes more than one electron at once, but there the charge +1 lies 0.04 eV higher, so near that a negative U isn't shown. (0/−1) isn't settled, and came out 2.44 eV above the valence-band top and 0.25 eV below the conduction-band bottom.", "Counting from the valence-band top, the study from r²SCAN's energies, in the same gap, has (+3/+2) at 0.08 eV; (+2/0) at 1.06 eV; (0/−1) at 2.43 eV. Not all of that study's levels are settled.", "At a charge of −1, it has 1 N at 1.45 Å, and one N atom has moved 0.8 Å away from it. At a charge of 0, with one unpaired electron and 74% of the atoms' spin on two N, it has 1 N at 1.37 Å, and one N atom has moved 0.7 Å away from it. At a charge of +2, with one unpaired electron and 75% of the atoms' spin on two N, it has 1 N at 1.21 Å. At a charge of +3, it has 1 N at 1.14 Å, and 3 Ga atoms have moved 0.5 to 0.7 Å away from it.", "At a charge of +3, HSE06 leaves a force of 2.4 eV/Å, net of any in the perfect cell, on an atom, so that state might gain up to some tenths of an eV by relaxing.", "That near the valence-band top, and at so high a charge, (+3/+2) may not lie in the gap at all, given the error of the correction for the cell's size.", "HSE06 often makes so wide a gap too narrow, by a few tenths of an eV or, in the widest, by over 2 eV, so levels may lie further from one edge or both than is given, and one just inside the true gap may be missed."]}, "run_times": {"this_property": ["Our DFT code, r²SCAN single point (16 atoms, 45 k-points): 10 s on 4 vCPUs (AMD EPYC).", "Our DFT code, HSE06 single point (16 atoms, 45 k-points): 62 s on 16 vCPUs (AMD EPYC).", "Our DFT code, r²SCAN single point with band energies (16 atoms, 100 k-points, bands at 4 k-points): 15 s on 4 vCPUs (AMD EPYC).", "Our DFT code, r²SCAN DFPT Γ-point phonons, permittivity and Born charges with their ground state (16 atoms, 96 k-points, 336-point k-mesh for the density and further k-points of its own for the field's response): 2.1 min on 16 vCPUs (AMD EPYC).", "pydefect, finite-size charge corrections, 37 runs: 2 to 3 s each on 4 vCPUs, summing to 86 s.", "Its runs, timed or not, include those on the perfect crystal, and the semilocal search for the defect's structures."]}}